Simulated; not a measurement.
{"formula": "NH4OsCl6", "space_group": "P-1", "property": "Mössbauer parameters", "of": {"nucleus": "189Os"}, "method": {"name": "r²SCAN+rVV10", "program": "dft", "known_error": "These runs use the DFT code's usual PAW data, as the ground state did."}, "notes": ["The parameters are for atoms at rest. Velocities are for the γ ray of 36.2 keV. The coupling is eQVzz, for the ground level's tabulated quadrupole moment Q of +860 mb (Stone, IAEA, INDC(NDS)-0833, 2021). A site's number counts its element's sites in the structure's order.", "The hyperfine field rests on the calculated magnetic order, leaves out its orbital and dipolar parts, which can be as large, and isn't given as a value. It has hardly been tested at this nucleus, and may be several times off.", "The isomer shift is against a source of ¹⁸⁹Ir, from the density at the nucleus by a straight line that is fitted to the measured shifts of 5 sites. So few sites, none of them in an alloy, make the known error itself unsure, and three of them are complex ions, which we calculated in salts of our own choice. We haven't compared this nucleus's calculated couplings with measured ones.", "Spin–orbit coupling is left out, which can move the gradients at and beside Os. In our tests it moved some heavy elements' by next to nothing, and Bi's in Bi₂Se₃ by over half.", "The gradients are those of the magnetic state, whose order, uneven filling of the orbitals or slight distortion can give a site a gradient or an asymmetry that the structure's symmetry forbids.", "The gradient at Os depends on how its open d shell is filled, which spin–orbit coupling, left out here, can change. In our tests on four salts of Fe with nearly degenerate d orbitals, the splittings were mostly 1.6 to 3 times too large.", "The remaining notes are on the crystal's structure and ground state.", "Without a U, the gap in r²SCAN+rVV10 of a compound with moments on an open d shell can be several times too narrow.", "With spin–orbit coupling a gap in r²SCAN+rVV10 is usually too narrow, so it needn't be nearer the real one than the gap without.", "The magnetic orders were compared without spin–orbit coupling, which is strong on Os, and can change which is lowest.", "r²SCAN+rVV10 can choose the wrong magnetic order, or give one to a crystal that really has none."], "caution": "The crystal's structure or ground state is in some doubt; see the notes after the results.", "values": {"sites": {"Os1": {"isomer_shift_mm_per_s": 0.13, "quadrupole_coupling_mm_per_s": -3.73, "Vzz_1e21_V_per_m2": -5.24, "asymmetry": 0.34, "Vzz_axis": "towards a neighbouring Cl", "contact_hyperfine_field_T": null}, "Os2": {"isomer_shift_mm_per_s": 0.13, "quadrupole_coupling_mm_per_s": -1.87, "Vzz_1e21_V_per_m2": -2.62, "asymmetry": 0.12, "Vzz_axis": "at 15° to its shortest bond (to Cl)", "contact_hyperfine_field_T": null}}, "mean_isomer_shift_mm_per_s": 0.13}, "structure": {"cell": {"a": 6.059, "b": 6.523, "c": 11.725, "alpha": 79.16, "beta": 88.99, "gamma": 63.13}, "sites": [["N", "2i", 0.0936, 0.5036, 0.7439], ["H", "2i", 0.0389, 0.582, 0.6577], ["H", "2i", 0.0432, 0.5306, 0.2176], ["H", "2i", 0.125, 0.6148, 0.7852], ["H", "2i", 0.2535, 0.3495, 0.7488], ["Os", "1a", 0, 0, 0], ["Os", "1f", 0.5, 0, 0.5], ["Cl", "2i", 0.089, 0.2008, 0.5364], ["Cl", "2i", 0.2055, 0.9109, 0.8344], ["Cl", "2i", 0.2132, 0.2026, 0.029], ["Cl", "2i", 0.309, 0.659, 0.1106], ["Cl", "2i", 0.3768, 0.931, 0.3318], ["Cl", "2i", 0.482, 0.3448, 0.396]], "relaxed_in": "r²SCAN+rVV10", "starting_structure": "a guess, made by putting other elements into another crystal's structure, and relaxing or resizing it with learned potentials"}, "ground_state": {"method": "r²SCAN+rVV10", "program": "dft", "energy_above_hull_meV_per_atom": 0, "magnetic_order": "antiferromagnetic"}, "notes_on_the_results": {"notes": ["At Os1 the calculation gives a contact hyperfine field of size 71.0 T.", "At Os2 the calculation gives a contact hyperfine field of size 72.3 T.", "By Löwdin's projections in the DFT code, Os1's d orbitals hold 6.15 electrons, and dxy + dx²−y² − (dxz + dyz)/2 − dz² is −0.01, with z along the axis of Vzz; Os2's d orbitals hold 6.15 electrons, and dxy + dx²−y² − (dxz + dyz)/2 − dz² is −0.03, with z along the axis of Vzz. These counts move charge from anions to cations, so they compare only between sites with like neighbours, and to about 0.03 electron. A positive imbalance makes Vzz more positive, but uneven p orbitals, which aren't counted, often outweigh it.", "The remaining notes are on the crystal's structure and ground state.", "The crystal's relaxation began in space group C2/c with 24 atoms in the primitive cell, and didn't keep that symmetry.", "The ground state's band edges weren't searched for again with spin–orbit coupling, so its gap with that may be too wide."]}, "run_times": {"this_property": ["r²SCAN+rVV10 single point with electric field gradients (48 atoms, 64 k-points, spin-polarised): 73 s on 16 vCPUs (Intel Xeon).", "r²SCAN+rVV10 single point (48 atoms, 64 k-points, spin-polarised): 82 s on 16 vCPUs (AMD EPYC).", "Together these used 41 vCPU-minutes."]}}